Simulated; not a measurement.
{"material": "amorphous As₃₆Ge₂₈S₃₆", "nominal_atomic_percent": {"As": 36.0, "Ge": 28.0, "S": 36.0}, "how_its_cells_were_made": "A learned potential (a NEP) cooled 6 melts of about 100 atoms (starting temperature 1200 K) at 0.7 K/ps, under 0.3 GPa, and another, PET-MAD, annealed them. VASP, in r²SCAN+rVV10 without spin, then relaxed each glass's atoms and volume at 0 K. The melts were cooled under a load, which was chosen to bring six trial glasses near their measured densities. So fast a quench leaves more disorder than a real glass has, and the composition may really crystallise or unmix.", "cell": "Number 3 of 6. One cell's values scatter about the glass's.", "atoms_in_the_cell": {"As": 36, "Ge": 28, "S": 36}, "structure": {"method": "A learned potential's quench, last relaxed in r²SCAN+rVV10 by our DFT code.", "cubic_cell_side_angstrom": 13.655, "positions_angstrom": {"As": [[6.24, 6.82, 5.52], [3.61, 4.61, 13.45], [1.0, 4.7, 11.04], [5.82, 4.45, 5.95], [4.63, 6.9, 8.84], [8.85, 9.26, 9.09], [9.05, 11.64, 7.73], [10.22, 12.67, 9.62], [1.21, 5.92, 2.45], [12.81, 1.3, 1.59], [8.63, 12.43, 11.54], [12.99, 8.92, 10.7], [6.83, 10.75, 10.9], [8.53, 6.54, 4.68], [12.11, 3.02, 10.04], [10.36, 8.23, 7.33], [1.76, 3.84, 1.21], [0.78, 6.06, 8.96], [12.15, 6.84, 9.63], [9.7, 7.8, 1.1], [12.25, 5.13, 11.47], [10.86, 10.3, 10.28], [7.45, 3.41, 4.36], [0.56, 7.04, 0.34], [10.25, 10.88, 12.53], [1.53, 12.83, 6.87], [9.86, 10.09, 1.92], [11.2, 10.56, 7.33], [11.83, 11.35, 5.12], [6.76, 7.44, 7.86], [4.7, 6.51, 0.93], [8.85, 8.82, 5.52], [3.44, 6.78, 3.04], [5.95, 1.39, 4.39], [13.52, 12.2, 8.51], [2.3, 6.36, 12.32]], "Ge": [[10.46, 1.5, 2.44], [3.89, 4.83, 4.47], [1.29, 9.42, 0.59], [13.22, 4.1, 8.01], [1.01, 12.92, 10.57], [3.78, 12.31, 1.93], [0.53, 9.85, 8.74], [10.31, 1.15, 12.89], [10.68, 9.46, 4.06], [9.02, 2.67, 11.29], [8.91, 8.82, 12.69], [2.76, 12.0, 12.02], [6.98, 5.27, 10.44], [3.27, 10.95, 7.15], [5.09, 12.52, 11.32], [13.4, 0.31, 4.89], [13.58, 9.65, 4.99], [10.83, 2.96, 5.65], [1.52, 3.45, 6.54], [7.52, 13.43, 3.35], [7.57, 10.61, 2.56], [7.73, 7.2, 2.43], [4.95, 13.22, 8.98], [6.75, 1.93, 10.62], [2.88, 0.73, 8.31], [2.14, 10.39, 4.06], [2.95, 2.99, 3.19], [13.53, 12.85, 0.36]], "S": [[8.07, 5.66, 8.49], [6.21, 8.85, 2.51], [3.64, 9.51, 5.48], [9.71, 13.6, 3.83], [12.5, 8.12, 3.75], [9.42, 7.54, 11.01], [7.16, 12.48, 1.34], [7.14, 11.56, 4.53], [5.33, 11.7, 7.4], [12.26, 2.48, 13.45], [5.46, 3.65, 10.08], [6.87, 0.67, 8.75], [2.41, 9.81, 12.36], [13.26, 10.77, 1.22], [1.1, 2.38, 4.54], [5.62, 0.82, 12.27], [12.0, 1.24, 6.51], [2.77, 9.95, 9.08], [11.68, 4.84, 6.54], [8.95, 2.02, 0.96], [3.02, 9.82, 2.04], [6.79, 9.65, 12.85], [0.35, 8.53, 6.91], [12.86, 12.94, 11.87], [2.25, 5.46, 5.89], [6.52, 5.42, 1.73], [11.04, 3.43, 3.49], [1.7, 1.35, 10.1], [5.65, 7.02, 10.84], [2.17, 13.24, 0.21], [8.64, 2.65, 6.16], [8.31, 4.63, 12.13], [4.62, 1.6, 2.51], [10.0, 3.07, 9.26], [3.45, 2.62, 7.33], [2.5, 12.59, 3.84]]}}, "density": {"method": "The volume that VASP's r²SCAN+rVV10 gave after the learned potential's quench.", "known_error": "It was about 4% under the measured density in 32 chalcogenide glasses and films.", "g_per_cm3": 3.84}, "thermal_conductivity": {"method": "Calculated by the harmonic theory of Allen and Feldman, in r²SCAN+rVV10 without spin, by our plane-wave PAW DFT code. That relaxed the cell's atoms again at its volume, to 0.003 eV/Å, and found its force constants by perturbation theory, at 300 eV and Γ. They were interpolated to 4×4×4 wavevectors. The long-ranged forces of the Born charges are left out in this cell, where the filled and empty levels at that k-point, which may be a defect's, lie within 0.5 eV, and the levels there are smeared by 0.05 eV. A mode's diffusivity sums its couplings to the others by the heat flux, and we gave that sum's delta function a Gaussian's standard deviation of 0.55 meV, which is four spacings of the lower half of the modes. The modes have Bose–Einstein statistics, and the structure is frozen at every temperature. Anharmonicity, the long free paths of sound waves, any electrons' heat and a film's interfaces are left out.", "known_error": "It usually reads low, and it failed its check on changes. For about 35 chalcogenide glasses and films at room temperature, it gave a median of about 0.75 of the measured value, and 0.6 to 1.15 for eight in ten. Most bulk selenides read about 0.7, as did Ge₂Sb₂Te₅, the best-measured film, while one laboratory's films and two Te-rich glasses mostly read high. It followed the changes among bulk Ge–Ga–Se glasses, but among like tellurides it did worse than assuming none. Other temperatures are unchecked, and many such glasses soften or crystallise below 600 K.", "at_300_k_w_per_m_k": 0.203, "along_x_y_and_z_at_300_k_w_per_m_k": [0.206, 0.181, 0.222], "by_temperature_w_per_m_k": {"100 K": 0.174, "150 K": 0.19, "200 K": 0.197, "250 K": 0.201, "300 K": 0.203, "400 K": 0.205, "500 K": 0.207, "600 K": 0.207}}, "run_times": ["r²SCAN+rVV10 relaxation, perturbation theory and Allen–Feldman sums in our DFT code (100 atoms): 674 s on 16 vCPUs (AMD EPYC)."]}